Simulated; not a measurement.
{"formula": "SiI4", "space_group": "Pa-3", "property": "relaxed structure and ground state", "method": {"name": "r²SCAN0", "program": "dft", "in_general": "The crystal is relaxed with density functional theory in a plane-wave PAW code, using r²SCAN0, a hybrid of r²SCAN with a quarter of exact exchange, with spin. DFT starts from a learned potential's guess (PET-MAD or PET-OMat) where that lies near the starting structure, and from the starting structure too where the guess goes far. A few collinear magnetic orders are tried wherever a moment survives, and the relaxation keeps the starting symmetry unless such an order lowers it. All this is at 0 K, for perfectly ordered crystals, without zero-point energy, spin–orbit coupling, a Hubbard U or long-range dispersion forces. Here r²SCAN relaxes each crystal first and searches its magnetic orders. r²SCAN0 then relaxes it again on a coarser k-mesh, and its energy is corrected to the usual mesh by the change that r²SCAN shows between the two. In HSE06, where we tested it, that leaves an error of about 2 meV per atom in an insulator, and up to 20 in a metal. Where both functionals give a crystal no moments and a gap of over 0.15 eV, and r²SCAN shows that the coarser mesh displaces its structure, that is corrected in the same way.", "caveats": ["r²SCAN0 is meant for wide gaps. In our tests, those that it put under 5 eV were 0.8 eV too wide on average.", "Spin–orbit coupling, which is left out, may narrow this gap. In our tests on 207 iodides, pooled over methods from PBE and r²SCAN to hybrids and G₀W₀, it took 0.2 eV off the gap in the median, and up to 0.5."]}, "structure": {"cell": {"a": 12.299}, "sites": [["Si", "8c", 0.1318, 0.1318, 0.1318], ["I", "8c", 0.2455, 0.2455, 0.2455], ["I", "24d", 0.0111, 0.2457, 0.0246]], "relaxed_in": "r²SCAN0", "starting_structure": "a measured one from the Crystallography Open Database", "before_relaxation": {"space_group": "Pa-3", "cell": {"a": 11.98}, "sites": [["Si", "8c", 0.1307, 0.1307, 0.1307], ["I", "8c", 0.2471, 0.2471, 0.2471], ["I", "24d", 0.0081, 0.248, 0.02]]}}, "values": {"volume_Å3_per_atom": 46.51, "density_g_per_cm3": 3.83, "formation_energy_eV_per_atom": -0.488, "band_gap_eV": 4.92, "least_direct_gap_eV": 4.92, "magnetic_order": "none"}, "measured": ["Measured at an unlisted temperature: a = 11.980 Å (Monatshefte für Chemie 131, 813, 2000; COD 1525681). The relaxed volume is 8.2% larger. In the measured cell, the relaxed fractional coordinates put every atom within 0.08 Å of its measured place."], "notes_on_the_results": {"notes": ["Relaxed SiI₄: space group Pa-3, 40 atoms in the primitive cell, 46.51 Å³ per atom, 3.83 g/cm³", "Neighbours: Si has 4 I (1 at 2.42 and 3 at 2.43 Å) [SiI₄ tetrahedron]. I1 has 1 Si at 2.42 Å. I2 has 1 Si at 2.43 Å.", "The strongest bonds, judged by their lengths, form separate SiI₄ groups, and the shortest contact between those is I–I at 4.32 Å.", "Formation energy: −0.488 eV per atom, from Si (space group Fd-3m) and solid I₂ (space group Cmce).", "Magnetism: no moments.", "r²SCAN had relaxed the crystal to 46.59 Å³ per atom.", "Band gap (r²SCAN0): 4.92 eV, direct, at Γ. Spin–orbit coupling, which is left out, may narrow this gap. In our tests on 207 iodides, pooled over methods from PBE and r²SCAN to hybrids and G₀W₀, it took 0.2 eV off the gap in the median, and up to 0.5. On this structure r²SCAN's gap is 3.33 eV, and direct. r²SCAN0 is meant for wide gaps. In our tests, those that it put under 5 eV were 0.8 eV too wide on average."]}, "run_times": {"this_calculation": ["r²SCAN single point, 2 runs (40 atoms): 21 s (4 k-points) and 1.9 min (2×2×2 k-mesh, spin-polarised) on 4 vCPUs.", "r²SCAN single point (40 atoms, 3×3×3 k-mesh): 13 s on 16 vCPUs (AMD EPYC).", "r²SCAN relaxation (40 atoms, 2×2×2 k-mesh, 6 steps): 2.1 min on 4 vCPUs (Intel Xeon 6975P-C).", "r²SCAN relaxation (40 atoms, 3×3×3 k-mesh, 2 steps): 27 s on 16 vCPUs (Intel Xeon).", "r²SCAN0 relaxation (40 atoms, 4 k-points, 5 steps): 2.2 min on 32 vCPUs (AMD EPYC).", "r²SCAN single point with band energies, 2 runs (40 atoms, 2×2×2 k-mesh): 21 s (bands at 2 k-points) and 33 s (bands at 6 k-points) on 16 vCPUs (AMD EPYC).", "r²SCAN0 single point with band energies (40 atoms, 4 k-points, bands at 1 k-point): 45 s on 32 vCPUs (AMD EPYC).", "Together these used 2.3 vCPU-hours."]}}